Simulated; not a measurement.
{"formula": "LiCrW2O8", "space_group": "C2/c", "property": "electronic permittivity and Born charges", "method": {"name": "HSE06 perturbation theory, with the ions held, on the structure from r²SCAN+U (U = 1 eV on Cr and 3 eV on W), in its magnetic order", "program": "dft", "known_error": "In our tests of HSE06 on 15 magnetic insulators, beside four in which it gave no value or didn't finish, the electronic permittivity was typically 6% from the measured one, and no crystal's mean error was much over 10%, except in two compounds of Eu, whose values were 20 and 51% too high."}, "notes": ["The indices and the reflectance, at normal incidence, hold well below the gap and above the vibrations, and the polarisability is by Clausius and Mossotti's relation. A single permittivity is a mean over directions, and the single index and the reflectance follow from the mean electronic permittivity. The principal indices are listed lowest first, and the birefringence is their spread.", "Tensors have x along a and y in the plane of a and b, and a Born tensor is that of the atom at its site's listed position, with a row for each direction of the field. An element's sites are numbered in the structure's order.", "The structure's stability wasn't tested in HSE06.", "The values leave out spin–orbit coupling.", "The remaining notes are on the crystal's structure and ground state.", "In our tests on oxides, the gap in r²SCAN with a U missed measured ones by 0.5 eV on average, and was about as often too wide as too narrow.", "r²SCAN+U can choose the wrong magnetic order, or give one to a crystal that really has none."], "structure": {"cell": {"a": 9.236, "b": 11.37, "c": 4.888, "beta": 90.41}, "sites": [["Li", "4e", 0, 0.1541, 0.25], ["Cr", "4e", 0, 0.6749, 0.25], ["W", "8f", 0.2494, 0.4086, 0.2597], ["O", "8f", 0.1183, 0.3187, 0.085], ["O", "8f", 0.1228, 0.1955, 0.6048], ["O", "8f", 0.135, 0.4399, 0.5815], ["O", "8f", 0.1465, 0.0476, 0.051]], "relaxed_in": "r²SCAN+U (U = 1 eV on Cr and 3 eV on W)", "starting_structure": "a calculated one from the Materials Project"}, "values": {"electronic_permittivity": 4.73, "refractive_index": 2.18, "principal_refractive_indices": [2.134, 2.136, 2.254], "birefringence": 0.12, "reflectance_below_the_gap": 0.137, "electronic_polarisability_Å3_per_formula_unit": 17.0, "electronic_permittivity_tensor": [[4.6, 0, 0.14], [0, 4.56, 0], [0.14, 0, 5.04]], "born_charges_e": [{"site": "Li", "mean": 1.4, "tensor": [[1.65, 0, 0.04], [0, 1.24, 0], [0.01, 0, 1.3]]}, {"site": "Cr", "mean": 4.13, "tensor": [[4.98, 0, 0.09], [0, 3.9, 0], [0.15, 0, 3.53]]}, {"site": "W", "mean": 6.47, "tensor": [[5.44, -0.54, 0.38], [0.22, 6.25, -0.91], [0.29, 0.69, 7.72]]}, {"site": "O1", "mean": -2.16, "tensor": [[-2.37, -0.94, -1.32], [-1.06, -1.73, -0.71], [-1.47, -0.73, -2.38]]}, {"site": "O2", "mean": -2.35, "tensor": [[-2.76, 1.93, -0.59], [1.8, -2.92, 0.59], [-0.5, 0.33, -1.39]]}, {"site": "O3", "mean": -2.38, "tensor": [[-2.06, -0.64, 0.94], [-0.69, -2.07, -0.25], [1.05, -0.46, -3.02]]}, {"site": "O4", "mean": -2.34, "tensor": [[-1.57, 0.17, 0.52], [0.1, -2.1, 1.17], [0.55, 1.41, -3.35]]}]}, "ground_state": {"method": "r²SCAN+U", "program": "dft", "energy_above_hull_meV_per_atom": 0, "magnetic_order": "antiferromagnetic"}, "run_times": {"this_property": ["HSE06 single point (24 atoms, 16 k-points, spin-polarised): 41 s on 16 vCPUs (AMD EPYC).", "HSE06 DFPT permittivity and Born charges with their ground state (24 atoms, 16 k-points, further k-points of its own for the field's response, spin-polarised): 4.5 min on 32 vCPUs (AMD EPYC).", "Together these used 2.6 vCPU-hours."]}}